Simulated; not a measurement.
{"formula": "LiWCl6", "space_group": "P1", "property": "magnetic ordering temperature, exchange couplings and magnons", "method": {"name": "r²SCAN+U+rVV10 (U = 3 eV on W) fit to collinear orders' energies, with a classical Monte Carlo", "program": "The DFT code and UppASD 6.0.2", "known_error": "On oxides and fluorides with a U it was mostly too low, and came within a quarter of the measured ordering temperature for 7 of 9 in our first test but only 1 of 11 in a second, where it gave 0.1 to 2 times the measured one, and it was far too high for a ferromagnetic iodide."}, "notes": ["These values belong to the calculated collinear order, which may well not be the real one, and another order would have others.", "The couplings are from the energies of collinear orders, with the relaxed crystal held. 66 runs were made, in cells of up to 64 atoms. The k-meshes have 8 to 16 points.", "The model leaves out anisotropy, which can hold a collinear order against a small gain.", "The Curie–Weiss temperature is much rougher than an ordering temperature, and can have the wrong sign where couplings compete.", "A coupling's neighbours are the number of such pairs that an atom of its first site has, on average.", "With the same couplings, quantum spins S would have mean-field and Curie–Weiss temperatures (S + 1)/S times as large as these classical ones.", "With a U the couplings and magnons may still be too strong. Classical spins order too low, which can hide that in the temperature.", "An element's sites are numbered as they come in the structure.", "The values leave out spin–orbit coupling.", "The remaining notes are on the crystal's structure and ground state.", "The magnetic orders were compared without spin–orbit coupling, which is strong on W, and can change which is lowest.", "r²SCAN+U+rVV10 can choose the wrong magnetic order, or give one to a crystal that really has none.", "A U can give moments to a compound with one d electron that really has none, as it does the metal SrVO₃, and VO₂, whose ions really pair.", "With a U, an order of the d orbitals can distort a crystal far more than it really does."], "caution": "Some of these results are doubtful; see the notes after them.", "structure": {"cell": {"a": 9.11, "b": 9.119, "c": 9.122, "alpha": 84.92, "beta": 85.06, "gamma": 85.02}, "sites": [["Li", "1a", 0, 0, 0], ["Li", "1a", 0.001, 0.4988, 0.5034], ["Li", "1a", 0.5013, 0.4984, 0.9988], ["Li", "1a", 0.8373, 0.3335, 0.8373], ["W", "1a", 0.1697, 0.6642, 0.17], ["W", "1a", 0.1837, 0.1577, 0.6628], ["W", "1a", 0.662, 0.1584, 0.1841], ["W", "1a", 0.6627, 0.6799, 0.6627], ["Cl", "1a", 0.089, 0.4317, 0.246], ["Cl", "1a", 0.0922, 0.2417, 0.9022], ["Cl", "1a", 0.098, 0.9259, 0.7473], ["Cl", "1a", 0.0997, 0.7358, 0.4097], ["Cl", "1a", 0.2355, 0.0856, 0.4328], ["Cl", "1a", 0.2413, 0.9018, 0.0972], ["Cl", "1a", 0.2464, 0.5805, 0.9364], ["Cl", "1a", 0.251, 0.3985, 0.5888], ["Cl", "1a", 0.4048, 0.0955, 0.7546], ["Cl", "1a", 0.4064, 0.5923, 0.2429], ["Cl", "1a", 0.4299, 0.2429, 0.0992], ["Cl", "1a", 0.432, 0.7319, 0.5916], ["Cl", "1a", 0.5893, 0.9283, 0.2362], ["Cl", "1a", 0.5901, 0.7468, 0.9036], ["Cl", "1a", 0.5947, 0.4316, 0.7456], ["Cl", "1a", 0.6004, 0.2492, 0.4053], ["Cl", "1a", 0.7444, 0.0908, 0.9361], ["Cl", "1a", 0.7459, 0.5945, 0.4309], ["Cl", "1a", 0.7466, 0.3979, 0.093], ["Cl", "1a", 0.7544, 0.9009, 0.5999], ["Cl", "1a", 0.9023, 0.5882, 0.747], ["Cl", "1a", 0.9034, 0.0842, 0.2504], ["Cl", "1a", 0.9356, 0.2412, 0.5948], ["Cl", "1a", 0.9372, 0.7431, 0.0887]], "relaxed_in": "r²SCAN+U+rVV10 (U = 3 eV on W)", "starting_structure": "a measured one from the Crystallography Open Database"}, "values": {"curie_temperature_K": null, "mean_field_temperature_K": null, "curie_weiss_temperature_K": 4.6, "model_keeps_the_order": false, "magnon_bandwidth_meV": null, "mean_spins_with_what_they_induce_μB": {"W1": 1.0, "W3": 1.0, "W4": 1.0, "W2": 1.0}, "chief_couplings": [{"pair": "W3–W4", "distance_Å": 5.89, "neighbours": 1, "spins": "parallel", "J_meV": -0.12}, {"pair": "W3–W4", "distance_Å": 6.42, "neighbours": 1, "spins": "parallel", "J_meV": -0.08}, {"pair": "W3–W4", "distance_Å": 6.73, "neighbours": 1, "spins": "parallel", "J_meV": 0.23}, {"pair": "W3–W4", "distance_Å": 6.73, "neighbours": 1, "spins": "parallel", "J_meV": 0.02}, {"pair": "W4–W2", "distance_Å": 5.89, "neighbours": 1, "spins": "opposed", "J_meV": -0.13}, {"pair": "W4–W2", "distance_Å": 6.42, "neighbours": 1, "spins": "opposed", "J_meV": -0.09}, {"pair": "W4–W2", "distance_Å": 6.72, "neighbours": 1, "spins": "opposed", "J_meV": -0.01}, {"pair": "W4–W2", "distance_Å": 6.73, "neighbours": 1, "spins": "opposed", "J_meV": 0.19}, {"pair": "W3–W2", "distance_Å": 5.9, "neighbours": 1, "spins": "opposed", "J_meV": -0.08}, {"pair": "W3–W2", "distance_Å": 6.43, "neighbours": 1, "spins": "opposed", "J_meV": -0.04}, {"pair": "W3–W2", "distance_Å": 6.72, "neighbours": 1, "spins": "opposed", "J_meV": 0.21}, {"pair": "W3–W2", "distance_Å": 6.72, "neighbours": 1, "spins": "opposed", "J_meV": 0.01}, {"pair": "W1–W3", "distance_Å": 6.15, "neighbours": 1, "spins": "parallel", "J_meV": 0.16}, {"pair": "W1–W3", "distance_Å": 6.17, "neighbours": 1, "spins": "parallel", "J_meV": 0.1}, {"pair": "W1–W3", "distance_Å": 6.65, "neighbours": 1, "spins": "parallel", "J_meV": 0.2}, {"pair": "W1–W3", "distance_Å": 6.79, "neighbours": 1, "spins": "parallel", "J_meV": 0.07}, {"pair": "W1–W2", "distance_Å": 6.16, "neighbours": 2, "spins": "opposed", "J_meV": 0.11}, {"pair": "W1–W2", "distance_Å": 6.65, "neighbours": 1, "spins": "opposed", "J_meV": -0.03}, {"pair": "W1–W2", "distance_Å": 6.81, "neighbours": 1, "spins": "opposed", "J_meV": -0.11}, {"pair": "W1–W4", "distance_Å": 6.16, "neighbours": 2, "spins": "parallel", "J_meV": 0.75}, {"pair": "W1–W4", "distance_Å": 6.64, "neighbours": 1, "spins": "parallel", "J_meV": 0.11}, {"pair": "W1–W4", "distance_Å": 6.8, "neighbours": 1, "spins": "parallel", "J_meV": 0.06}]}, "ground_state": {"method": "r²SCAN+U+rVV10", "program": "dft", "energy_above_hull_meV_per_atom": 0, "magnetic_order": "ferrimagnetic", "kind_of_order_is_decided_in_this_method": false}, "notes_on_the_results": {"notes": ["They are fitted to E = −Σ J e·e over pairs of unit vectors, so a positive J favours parallel spins. There are 36 couplings, out to 9.1 Å, which take in those of longer bonds. Of the couplings, 12 are too small to tell from none, and taken as none. The fit misses the energies by 0.00 meV per spin, where those energies span 1.2 meV per spin. One of the orders lies 0.08 meV per spin below the calculated order.", "All of one atom's couplings add up to: W1 +2.13, W3 +0.47, W4 +1.76, W2 −0.14 meV. In such a sum each counts as positive where it favours this order. In the model, parallel spins lie 0.07 meV per spin below this order, with the structure held.", "Cooled in UppASD, the model ends in a spiral or canted state, 0.08 meV per spin below this order. That gain is 13.3% of the cooled state's energy. In that state the W1–W2 pairs at 6.16 Å that are opposed in this order have a mean cosine of +0.52, and the W3–W2 pairs at 6.72 Å that are opposed in this order have a mean cosine of +0.78.", "In a classical Monte Carlo (UppASD) the cooled state orders at 2.9 K, against 6.9 K in mean field. Since that state isn't the collinear order that was calculated, neither of its temperatures is given as a value. In a ferrimagnet the Curie–Weiss temperature describes only the susceptibility far above the transition, and says little about the transition itself.", "The remaining notes are on the crystal's structure and ground state.", "The crystal's structure is within 0.1 Å of space group R3.", "The crystal's relaxation began in space group R3 with 32 atoms in the primitive cell, and didn't keep that symmetry.", "Learned potentials relaxed some other structures of this formula and put them higher, and DFT didn't calculate them, so one may still be lower.", "The gap in r²SCAN+U+rVV10 may be too narrow, but a U on Mo or W can also open a gap in a crystal that is really a metal."]}, "run_times": {"this_property": ["r²SCAN+U+rVV10 single point, 66 runs (spin-polarised): from 34 s (32 atoms, 16 k-points) to 91 s (64 atoms, 8 k-points) on 16 vCPUs (AMD EPYC), summing to 75 min.", "UppASD, classical Heisenberg Monte Carlo temperature scan with the model's ground state (4 spins and 24 couplings per cell, supercells of some thousands of spins): 21 s on 16 vCPUs (Intel Xeon).", "Together these used 20 vCPU-hours."]}}